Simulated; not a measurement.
{"formula": "NaClO3", "space_group": "P2_13", "property": "relaxed structure and ground state", "method": {"name": "SCAN", "program": "VASP 6.6.1", "in_general": "The crystal is relaxed with density functional theory in VASP, a plane-wave PAW code, using SCAN, a meta-GGA functional, with spin. DFT starts from a learned potential's guess (PET-MAD or PET-OMat) where that lies near the starting structure, and from the starting structure too where the guess goes far. A few collinear magnetic orders are tried wherever a moment survives, and the relaxation keeps the starting symmetry unless such an order lowers it. All this is at 0 K, for perfectly ordered crystals, without zero-point energy, spin–orbit coupling, a Hubbard U or long-range dispersion forces. VASP gives the energies, forces and stresses, and our own optimiser moves the atoms and the cell, with the stress corrected for the finite cutoff."}, "values": {"volume_Å3_per_atom": 13.64, "density_g_per_cm3": 2.59, "formation_energy_eV_per_atom": -0.75, "band_gap_eV": 6.34, "least_direct_gap_eV": 6.34, "magnetic_order": "none"}, "structure": {"cell": {"a": 6.486}, "sites": [["Na", "4a", 0.0703, 0.0703, 0.0703], ["Cl", "4a", 0.4143, 0.4143, 0.4143], ["O", "12b", 0.0007, 0.2003, 0.4068]], "relaxed_in": "SCAN", "starting_structure": "a measured one from the Crystallography Open Database", "before_relaxation": {"space_group": "P2_13", "cell": {"a": 6.57}, "sites": [["Na", "4a", 0.064, 0.064, 0.064], ["Cl", "4a", 0.417, 0.417, 0.417], ["O", "12b", 0, 0.197, 0.408]]}}, "measured": ["Measured at an unlisted temperature: a = 6.570 Å (Zeitschrift für Kristallographie 71, 517, 1929; COD 1010216). Cells that old were often given in kX units, and so may be 0.2% too short. The relaxed volume is 3.8% smaller. In the measured cell, the relaxed fractional coordinates put every atom within 0.08 Å of its measured place."], "notes_on_the_results": {"notes": ["Relaxed NaClO₃: space group P2_13, 20 atoms in the primitive cell, 13.64 Å³ per atom, 2.59 g/cm³", "Neighbours: Na has 6 O (3 at 2.38 and 3 at 2.45 Å) [NaO₆ octahedron, angles 83 to 105°]. Cl has 3 O at 1.49 Å. O has 1 Cl at 1.49 Å and 2 Na at 2.38 and 2.45 Å.", "Formation energy: −0.750 eV per atom, from bcc Na (space group Im-3m), Cl₂ molecules and O₂ molecules.", "Magnetism: no moments survive from a start with parallel spins.", "Band gap (SCAN): 6.34 eV, direct, at a point near k = (0.4, 0, 0). Here k is in the reciprocal axes of the conventional cell."]}, "run_times": {"this_calculation": ["VASP, SCAN single point, 2 runs (20 atoms): 3.4 min (3×3×3 k-mesh, spin-polarised, light settings) and 4.9 min (5×5×5 k-mesh) on 4 vCPUs (AMD EPYC).", "The learned potential PET-OMat, finite-difference Hessian to precondition DFT's relaxation (20 atoms): 8 s on 4 vCPUs (AMD EPYC).", "VASP, SCAN relaxation (20 atoms, 3×3×3 k-mesh, 5 steps): 5.3 min on 16 vCPUs (AMD EPYC).", "VASP, SCAN single point with band energies (20 atoms, 32 k-points, bands at 52 k-points): 4.6 min on 16 vCPUs (AMD EPYC).", "Together these used 3.2 vCPU-hours."]}}